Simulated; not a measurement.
{"step": "HI* → H* + I*", "covered_by": "I*, 7 in the cell, or 7.5 a nm²", "face": "NiAl(110)", "about": "Part of a network of reactions for the thermal atomic layer deposition of NiAl on itself. The slab was cut from the crystal at rev-vdW-DF2's lattice (a = 2.881 Å), and is 6.2 Å thick, with its lowest 50% of atoms held and Al and Ni outermost. In rev-vdW-DF2 it had the lowest surface energy of 8 endings of 5 low-index faces that aren't polar, each in its smallest cell, at chemical potentials midway between those of the film's equilibria with its two neighbouring solids. In rev-vdW-DF2's tests of this slab with Cl, CO and an adatom, a finer k-mesh than the energies' moved an energy of adsorption by up to 0.02 eV (1.2%), a wider cell (where the site was the same) by 0.01 eV (1.1%), and more held layers by 0.04 eV (2.9%), where the percentages are of those energies' mean size.", "method": "Plane-wave PAW DFT in our DFT code. rev-vdW-DF2 made the structures and vibrations, from starts that learned potentials proposed, and r²SCAN+rVV10, optB88-vdW and RPBE are single points on those structures. optB88-vdW is close kin to rev-vdW-DF2, so their agreement shows little. RPBE has no dispersion, so it binds large fragments too weakly, to the slab and to each other. A star marks what is adsorbed. Energies are electronic, with no zero-point energy unless they say so. PET-MAD ran with D3 dispersion. The slab is Al32Ni32, with its lowest 32 atoms held, in a cell of 0.94 nm² by 22.5 Å, with a dipole correction. Its k-mesh is 2×2 shifted for structures and 3×3 for energies, which are extrapolated from a Gaussian smearing of 0.2 eV. Each energy had a search for lower electronic states. rev-vdW-DF2's also tested for a magnet, and the other methods have spin only where it found one. In a bond or a structure the slab's atoms are marked (s) and the layer's (l), and z is from the slab's highest atom under the layer alone. Atoms count as bonded within 1.22 times the sum of their covalent radii plus 0.1 Å, and hollows of different stacking aren't told apart. Wavenumbers are with the slab held still, so by the reduced mass the stretch of a bond to one of its atoms is too low, by up to about half where that atom is much the lighter. The layer is held still too, so the stretch of a heavy atom's bond to one of its light atoms can be several times too low. The layer's copies are spectators, and whatever the equation names is added to them. Every structure has that same count, which stay whole on the slab but are arranged anew, and its energy is taken against the layer alone, as its own search arranged it, which needn't be the lowest way. What is added can squeeze the spectators into the rest of a small cell, which can cost more than on a wide face at this coverage. Only a metal atom that is added, bare or in a complex, may bond to spectators, and not if one of its ligands is their like. Any other bond to one counts as another species, and so as another step. Whether such a layer would form, or last at a process's temperature, isn't tested here. Each reactant and product is at its lowest found, in a cell of its own with the whole layer.", "the_layer_alone_in_rev-vdW-DF2": {"copies_by_their_bonds": {"I to 2 Al and 1 Ni": 4, "I to 2 Al and 2 Ni": 2, "I to 1 Al": 1}}, "search": "The learned potential PET-MAD began 18 scans and 40 guesses with the bonds half made, tried tops in 96 further arrangements of the spectators, and refined the lowest. DFT tried 1 of its lowest paths, and a lower one may exist. Moves between sites, of the spectators too, are taken to be faster than the step.", "known_errors": ["Against 15 barriers of small molecules on Ru, Rh, Ir and NiAl, derived from measurements (three are those of functionals that match molecular beams, one of them RPBE), the mean absolute error was 0.41 eV (46% of the mean size) in rev-vdW-DF2, 0.50 (55%) in r²SCAN+rVV10, 0.35 (39%) in optB88-vdW and 0.16 (18%) in RPBE. On average rev-vdW-DF2 put the 7 from the gas 0.56 eV (77%) too low, the 5 splittings on the surface 0.29 eV (31%) too low and the 3 recombinations 0.28 eV (22%) too high. In rev-vdW-DF2, 29 differences between them of over 0.2 eV (0.87 on average) were 58% off, and 86% had the right sign. So rev-vdW-DF2 missed our pass mark (0.2 eV and 25%, with differences under 50% off and 85% right in sign). RPBE met it. Trends between faces are barely tested. No measured case had a halogen, a precursor or a large ligand, or was on Mo or a silicide.", "That check is of clean faces. Among spectators only two values were checked, water's binding among O on Ru and CO's barrier to burning among O on Rh (with 0.44 of a layer, against the measured 0.5), and the mean absolute error was 0.18 eV (20% of the mean size) in rev-vdW-DF2, 0.33 (37%) in r²SCAN+rVV10, 0.18 (21%) in optB88-vdW and 0.27 (30%) in RPBE. These are too few for a pass.", "A lower arrangement may exist. A fragment that is no step's reactant has seldom had such a start.", "Of 161 random states and tops on covered faces, a search twice as long from another seed found one lower by over 0.1 eV for 29 (18%), by 1.12 eV at most, and only a higher one for 25. It found one for 1 of the 2 that had none.", "In 14 random cases with no spin in the narrower cells, VASP's r²SCAN+rVV10 gave the saddles' heights over their two ends within 0.008 eV of this program's on average (1.0% of their mean size), and 0.04 eV at worst."], "outcome": "The top is a saddle that was converged on DFT's forces, with a negative curvature along its mode. DFT relaxations from its two sides gave the structures before and after it. Those could stop at 0.05 eV/Å, so either may be a shelf and no true minimum.", "top_above_the_reactants_eV": {"covered": {"rev-vdW-DF2": 0.59, "r²SCAN+rVV10": 0.67, "optB88-vdW": 0.6, "RPBE": 1.06, "range": "0.47 eV, 64% of their mean size (0.08 eV without RPBE)"}}, "top_above_the_free_molecule_eV": {"covered": {"rev-vdW-DF2": 0.28, "r²SCAN+rVV10": 0.33, "optB88-vdW": 0.24, "RPBE": 1.08, "range": "0.84 eV, 174% of their mean size (0.09 eV without RPBE)", "signs": "agree"}}, "top_above_the_products_eV": {"covered": {"rev-vdW-DF2": 0.8, "r²SCAN+rVV10": 0.89, "optB88-vdW": 0.8, "RPBE": 0.72, "range": "0.17 eV, 21% of their mean size (0.09 eV without RPBE)"}}, "reaction_energy_eV": {"covered": {"rev-vdW-DF2": -0.21, "r²SCAN+rVV10": -0.22, "optB88-vdW": -0.21, "RPBE": 0.34, "range": "0.56 eV, 229% of their mean size (0.01 eV without RPBE)", "signs": "differ, but only by RPBE's"}, "clean": {"rev-vdW-DF2": -1.55, "r²SCAN+rVV10": -1.88, "optB88-vdW": -1.45, "RPBE": -1.32}}, "rates": {"about": "By transition-state theory, at kT/h over the highest in free energy of the top and the two sides, with no tunnelling, diffusion or count of equivalent paths. Where two fragments meet, a constant is per site, and is to be multiplied by both coverages. The adsorbate's atoms vibrate harmonically on a rigid slab, with imaginary modes and those under 50 cm⁻¹ raised to that, which understates the entropy of what is loosely bound. They leave out the layer's own vibrations and the entropy of its arrangements.", "°C": [200, 300, 400], "forward": {"rev-vdW-DF2_zero_point_change_to_the_top_eV": -0.08, "rev-vdW-DF2_prefactor_over_the_top_at_300_°C_per_s": "2.6e+12", "log10_rate_constant_per_s": {"rev-vdW-DF2": [7.0, 7.9, 8.6], "r²SCAN+rVV10": [6.1, 7.2, 8.0], "optB88-vdW": [6.8, 7.8, 8.6], "RPBE": [2.0, 3.8, 5.1], "range": [5.0, 4.1, 3.5], "range_without_RPBE": [0.9, 0.7, 0.6]}}, "backward": {"rev-vdW-DF2_zero_point_change_to_the_top_eV": -0.12, "rev-vdW-DF2_prefactor_over_the_top_at_300_°C_per_s": "3.1e+13", "log10_rate_constant_per_s": {"rev-vdW-DF2": [6.2, 7.6, 8.6], "r²SCAN+rVV10": [5.2, 6.8, 7.9], "optB88-vdW": [6.1, 7.5, 8.5], "RPBE": [7.0, 8.3, 9.1], "range": [1.8, 1.5, 1.2], "range_without_RPBE": [1.0, 0.8, 0.7]}}, "from_the_gas": {"about": "Of an ideal gas that is trapped at every collision, and then either leaves or takes this step, on 15 sites a nm². It assumes a free way to where the path begins, which may be a ready hole in the layer, so the real chance may be orders of magnitude lower.", "collisions_per_site_and_s_at_10_Pa": [7100.0, 6500.0, 6000.0], "log10_chance_per_collision_if_the_way_in_is_free": {"rev-vdW-DF2": [-5.0, -4.4, -4.0], "r²SCAN+rVV10": [-5.6, -4.9, -4.4], "optB88-vdW": [-4.5, -4.0, -3.7], "RPBE": [-13.5, -11.5, -10.0], "range": [9.0, 7.5, 6.3], "range_without_RPBE": [1.1, 0.9, 0.7]}}}, "in_rev-vdW-DF2": {"apart": {"HI*": "it lies clear of the slab", "H*": "H to 1 Al and 2 Ni", "I*": "I to 2 Al and 2 Ni"}, "along_the_path": {"before": {"eV_against_the_top_on_the_structures_mesh": -0.24, "parting_I1–H2_Å": 1.64, "bonded": "it lies clear of the slab"}, "top": {"eV_against_the_top_on_the_structures_mesh": 0.0, "parting_I1–H2_Å": 1.92, "bonded": "H to 1 Al"}, "after": {"eV_against_the_top_on_the_structures_mesh": -0.92, "parting_I1–H2_Å": 3.03, "bonded": "I to 1 Al; H to 2 Ni"}}, "at_the_top": {"bonds_to_the_slab_Å": {"H2–Al(s)": [2.01]}, "own_bonds_Å": {"I1–H2": 1.92}, "bader_charge_e": -0.37, "bader_charges_e": {"I1": -0.2, "H2": -0.17}, "work_function_eV": {"the_layer_alone": 4.77, "with_it": 5.31}, "wavenumbers_cm-1": "612i 60 67 92 454 758", "to_the_nearest_spectators_Å": ["I1–I(l) 3.72", "I1–I(l) 3.75", "I1–I(l) 3.77"], "structure_Å": "I1 0.00 0.00 2.89; H2 -0.85 0.27 1.19; Al(s) 0.31 -0.14 -0.41; I(l) 0.08 -3.47 1.54; I(l) 0.11 3.50 1.55; I(l) -3.32 -1.20 1.55"}}, "notes": ["On the clean face's lowest proposed path DFT found no saddle, as it only falls towards the products, so there is no top to compare.", "HI* is bound differently on the clean face (H to 1 Ni), so the two faces' values are of unlike states."], "doubts": ["Some of these results are doubtful; see the notes after them."], "notes_on_the_results": {"doubts": ["In rev-vdW-DF2 1 of 5 starts of HI* on the clean face didn't stay as they were. The lowest of those became H* + I*, 1.49 eV below the given state, which may be short-lived."]}, "run_times": ["a search for a fragment's layers with the learned potential PET-MAD (74 atoms): 964 s on 16 vCPUs (AMD EPYC).", "anneals by molecular dynamics, and relaxations with a learned potential, and not DFT (71 atoms): 58 s on one shared H100.", "relaxations with a learned potential, and not DFT (71 atoms): 1 s on one shared H100.", "rev-vdW-DF2 relaxation of a slab in our DFT code, 5 runs (71 atoms): 32 to 75 s each on 16 vCPUs (AMD EPYC, Intel Xeon).", "rev-vdW-DF2 single point on a slab in our DFT code, with a search for lower electronic states, 3 runs (71 to 73 atoms): 17 to 305 s each on 16 vCPUs (AMD EPYC).", "a search for a fragment's poses with the learned potential PET-MAD (66 atoms): 133 s on 16 vCPUs (AMD EPYC).", "a search for a step's saddles with the learned potential PET-MAD, 2 runs (66 to 73 atoms): 774 to 1,282 s each on 16 vCPUs (AMD EPYC).", "a search for a fragment's poses among spectators with the learned potential PET-MAD (73 atoms): 269 s on 16 vCPUs (AMD EPYC).", "rev-vdW-DF2 search for a saddle and its ends in our DFT code, with the learned potential PET-MAD choosing the steps (73 atoms): 613 s on 16 vCPUs (Intel Xeon).", "r²SCAN+rVV10 single point on a slab in our DFT code, with a search for lower electronic states, 2 runs (71 to 73 atoms): 130 to 149 s each on 16 vCPUs (AMD EPYC).", "optB88-vdW single point on a slab in our DFT code, with a search for lower electronic states, 2 runs (71 to 73 atoms): 46 to 105 s each on 16 vCPUs (AMD EPYC, Intel Xeon).", "RPBE single point on a slab in our DFT code, with a search for lower electronic states, 2 runs (71 to 73 atoms): 35 to 43 s each on 16 vCPUs (AMD EPYC).", "rev-vdW-DF2 force constants of an adsorbate by finite differences in our DFT code (73 atoms): 220 s on 16 vCPUs (Intel Xeon)."]}